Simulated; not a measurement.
{"series": "Lone atoms going under NiSi(111)", "what_changes": "the guest", "about": "These values are gathered from the members' own records, and the series may have further members that aren't given here. A pair of members is compared in the methods that have both. The methods disagree on it if two put it in opposite orders, each by more than any stated margin, and it's otherwise too close to tell if one is within that margin. Signs are counted likewise. A percentage is null where the mean size is within the margin. Agreement between methods doesn't show that they're right.", "quantities": [{"quantity": "the shallow state's energy over that on the face, in eV", "methods_and_checks": ["Plane-wave PAW DFT in VASP 6.6.1, with its usual datasets at 450 eV. rev-vdW-DF2 made the structures, from the proposals of the learned potential PET-MAD. RPBE, BEEF-vdW and r²SCAN+rVV10 are single points on those, with all lengths scaled to each one's own lattice. The face is an ideal one, in a small cell with no other defect, and energies are electronic unless they say otherwise. The shallow zone is the first 2 to 3 Å under the face, and the deep one the next as many. The values are for one atom going under, while any others stay on the face. Our check against measurements, mostly quoted ones, had only lone atoms in pure metals, with no halogen and only two on a lattice site. It added the interstitials' zero-point energies. For the deepest H's energy against the enthalpy of solution in the bulk, in 14 cases (H), rev-vdW-DF2 was off by a mean 0.11 eV (24% of their mean size), and by 21% in the changes between them, which met our mark. The first figure is 42% in RPBE, 52% in BEEF-vdW and 23% in r²SCAN+rVV10. For the face's state against the deepest, beside the enthalpy of segregation, in 15 cases (C, S, Si and H), rev-vdW-DF2 was off by a mean 0.29 eV (23% of their mean size), and by 56% in the changes between them, which missed our mark. The first figure is 25% in RPBE, 25% in BEEF-vdW and 30% in r²SCAN+rVV10. Those on a lattice site were off by 0.70 eV (50%) and 0.75 eV (79%), against measurements that we had marked beforehand as weak. For the barriers against measured ones, most of which are of diffusion in the bulk and were set beside the inner hop's, in 15 cases (C, H, N and O), rev-vdW-DF2 was off by a mean 0.24 eV (18% of their mean size), and by 34% in the changes between them, which missed our mark. The first figure is 17% in RPBE, 19% in BEEF-vdW and 19% in r²SCAN+rVV10."], "members": [{"member": "H", "note": "The top before the shallow state may be too high, as another route couldn't be settled in DFT. Its proposed saddle didn't converge.", "rev-vdW-DF2": 1.27, "RPBE": 1.31, "BEEF-vdW": 1.41, "r²SCAN+rVV10": 1.43}, {"member": "B", "note": "The top before the deep state is mainly a motion of other atoms than the one that goes in, so its prefactors are rough.", "rev-vdW-DF2": 0.91, "RPBE": 0.86, "BEEF-vdW": 0.85, "r²SCAN+rVV10": 1.03}, {"member": "C", "note": "The shallow state has one of the film's atoms 1.5 Å off its site, so its energy includes that rearrangement.", "rev-vdW-DF2": 0.91, "RPBE": 1.04, "BEEF-vdW": 1.06, "r²SCAN+rVV10": 0.99}, {"member": "N", "note": "The top before the deep state has a whole plane of the film shifted sideways by 0.3 Å, so its energy may depend on the slab's size.", "rev-vdW-DF2": 1.58, "RPBE": 1.64, "BEEF-vdW": 1.6, "r²SCAN+rVV10": 1.76}, {"member": "O", "note": "The shallow state has one of the film's atoms 1.2 Å off its site, so its energy includes that rearrangement. The shallow state isn't the lowest that was found. A structure with one of the film's atoms moved by over 1.5 Å lies 1.08 eV lower, in rev-vdW-DF2 on the structures' mesh, and such structures weren't sought for themselves. The top before the shallow state is mainly a motion of other atoms than the one that goes in, so its prefactors are rough. The top before the deep state has a minimum on its inner side that lies 0.17 eV under that side's state, so the barrier from there is that much higher. The top before the deep state is mainly a motion of other atoms than the one that goes in, so its prefactors are rough.", "rev-vdW-DF2": 3.33, "RPBE": 3.54, "BEEF-vdW": 3.58, "r²SCAN+rVV10": 3.52}, {"member": "F", "note": "The shallow state has one of the film's atoms 1.5 Å off its site, so its energy includes that rearrangement. The shallow state isn't the lowest that was found. A structure with one of the film's atoms moved by over 1.5 Å lies 0.20 eV lower, in rev-vdW-DF2 on the structures' mesh, and such structures weren't sought for themselves. The deep state has one of the film's atoms 1.4 Å off its site, so its energy includes that rearrangement. The top before the shallow state has a whole plane of the film shifted sideways by 0.3 Å, so its energy may depend on the slab's size. The top before the shallow state has a minimum on its inner side that lies 0.20 eV under that side's state, so the barrier from there is that much higher.", "rev-vdW-DF2": 3.66, "RPBE": 3.68, "BEEF-vdW": 3.56, "r²SCAN+rVV10": 3.84}, {"member": "P", "note": "The shallow state isn't the lowest that was found. A structure with one of the film's atoms moved by over 1.5 Å lies 2.78 eV lower, in rev-vdW-DF2 on the structures' mesh, and such structures weren't sought for themselves. The deep state isn't the lowest that was found. A structure with one of the film's atoms moved by over 1.5 Å lies 3.78 eV lower, in rev-vdW-DF2 on the structures' mesh, and such structures weren't sought for themselves.", "rev-vdW-DF2": 3.41, "RPBE": 3.26, "BEEF-vdW": 3.23, "r²SCAN+rVV10": 3.6}, {"member": "S", "note": "The shallow state has a whole plane of the film shifted sideways by 0.3 Å, so its energy may depend on the slab's size. The shallow state isn't the lowest that was found. A structure with one of the film's atoms moved by over 1.5 Å lies 2.85 eV lower, in rev-vdW-DF2 on the structures' mesh, and such structures weren't sought for themselves. The deep state has one of the film's atoms 1.4 Å off its site, so its energy includes that rearrangement. The deep state isn't the lowest that was found. A structure with one of the film's atoms moved by over 1.5 Å lies 2.85 eV lower, in rev-vdW-DF2 on the structures' mesh, and such structures weren't sought for themselves. The top before the shallow state is mainly a motion of other atoms than the one that goes in, so its prefactors are rough.", "rev-vdW-DF2": 4.24, "RPBE": 4.26, "BEEF-vdW": 4.3, "r²SCAN+rVV10": 4.65}], "agreement": {"margin": 0.05, "all methods": {"on_each_member's_sign": {"agree": 8, "disagree": 0}, "on_each_pair's_order": {"agree": 25, "disagree": 1, "too_close_to_tell": 2}}, "RPBE against rev-vdW-DF2": {"on_each_member's_sign": {"agree": 8, "disagree": 0}, "on_each_pair's_order": {"agree": 26, "disagree": 1, "too_close_to_tell": 1}, "mean_difference": 0.035, "mean_absolute_difference_as_percent_of_the_mean_size": 3.5, "mean_absolute_difference_in_changes_between_members_as_percent_of_their_mean_size": 7.9}, "BEEF-vdW against rev-vdW-DF2": {"on_each_member's_sign": {"agree": 8, "disagree": 0}, "on_each_pair's_order": {"agree": 25, "disagree": 1, "too_close_to_tell": 2}, "mean_difference": 0.035, "mean_absolute_difference_as_percent_of_the_mean_size": 5.0, "mean_absolute_difference_in_changes_between_members_as_percent_of_their_mean_size": 10.8}, "r²SCAN+rVV10 against rev-vdW-DF2": {"on_each_member's_sign": {"agree": 8, "disagree": 0}, "on_each_pair's_order": {"agree": 27, "disagree": 0, "too_close_to_tell": 1}, "mean_difference": 0.189, "mean_absolute_difference_as_percent_of_the_mean_size": 7.8, "mean_absolute_difference_in_changes_between_members_as_percent_of_their_mean_size": 6.1}}}, {"quantity": "the deep state's energy over that on the face, in eV", "methods_and_checks": ["Plane-wave PAW DFT in VASP 6.6.1, with its usual datasets at 450 eV. rev-vdW-DF2 made the structures, from the proposals of the learned potential PET-MAD. RPBE, BEEF-vdW and r²SCAN+rVV10 are single points on those, with all lengths scaled to each one's own lattice. The face is an ideal one, in a small cell with no other defect, and energies are electronic unless they say otherwise. The shallow zone is the first 2 to 3 Å under the face, and the deep one the next as many. The values are for one atom going under, while any others stay on the face. Our check against measurements, mostly quoted ones, had only lone atoms in pure metals, with no halogen and only two on a lattice site. It added the interstitials' zero-point energies. For the deepest H's energy against the enthalpy of solution in the bulk, in 14 cases (H), rev-vdW-DF2 was off by a mean 0.11 eV (24% of their mean size), and by 21% in the changes between them, which met our mark. The first figure is 42% in RPBE, 52% in BEEF-vdW and 23% in r²SCAN+rVV10. For the face's state against the deepest, beside the enthalpy of segregation, in 15 cases (C, S, Si and H), rev-vdW-DF2 was off by a mean 0.29 eV (23% of their mean size), and by 56% in the changes between them, which missed our mark. The first figure is 25% in RPBE, 25% in BEEF-vdW and 30% in r²SCAN+rVV10. Those on a lattice site were off by 0.70 eV (50%) and 0.75 eV (79%), against measurements that we had marked beforehand as weak. For the barriers against measured ones, most of which are of diffusion in the bulk and were set beside the inner hop's, in 15 cases (C, H, N and O), rev-vdW-DF2 was off by a mean 0.24 eV (18% of their mean size), and by 34% in the changes between them, which missed our mark. The first figure is 17% in RPBE, 19% in BEEF-vdW and 19% in r²SCAN+rVV10."], "members": [{"member": "H", "note": "The top before the shallow state may be too high, as another route couldn't be settled in DFT. Its proposed saddle didn't converge.", "rev-vdW-DF2": 1.48, "RPBE": 1.5, "BEEF-vdW": 1.61, "r²SCAN+rVV10": 1.61}, {"member": "B", "note": "The top before the deep state is mainly a motion of other atoms than the one that goes in, so its prefactors are rough.", "rev-vdW-DF2": 1.66, "RPBE": 1.58, "BEEF-vdW": 1.53, "r²SCAN+rVV10": 1.81}, {"member": "C", "note": "The shallow state has one of the film's atoms 1.5 Å off its site, so its energy includes that rearrangement.", "rev-vdW-DF2": 1.29, "RPBE": 1.45, "BEEF-vdW": 1.51, "r²SCAN+rVV10": 1.48}, {"member": "N", "note": "The top before the deep state has a whole plane of the film shifted sideways by 0.3 Å, so its energy may depend on the slab's size.", "rev-vdW-DF2": 1.84, "RPBE": 2.01, "BEEF-vdW": 2.05, "r²SCAN+rVV10": 1.96}, {"member": "O", "note": "The shallow state has one of the film's atoms 1.2 Å off its site, so its energy includes that rearrangement. The shallow state isn't the lowest that was found. A structure with one of the film's atoms moved by over 1.5 Å lies 1.08 eV lower, in rev-vdW-DF2 on the structures' mesh, and such structures weren't sought for themselves. The top before the shallow state is mainly a motion of other atoms than the one that goes in, so its prefactors are rough. The top before the deep state has a minimum on its inner side that lies 0.17 eV under that side's state, so the barrier from there is that much higher. The top before the deep state is mainly a motion of other atoms than the one that goes in, so its prefactors are rough.", "rev-vdW-DF2": 3.11, "RPBE": 3.29, "BEEF-vdW": 3.27, "r²SCAN+rVV10": 3.29}, {"member": "F", "note": "The shallow state has one of the film's atoms 1.5 Å off its site, so its energy includes that rearrangement. The shallow state isn't the lowest that was found. A structure with one of the film's atoms moved by over 1.5 Å lies 0.20 eV lower, in rev-vdW-DF2 on the structures' mesh, and such structures weren't sought for themselves. The deep state has one of the film's atoms 1.4 Å off its site, so its energy includes that rearrangement. The top before the shallow state has a whole plane of the film shifted sideways by 0.3 Å, so its energy may depend on the slab's size. The top before the shallow state has a minimum on its inner side that lies 0.20 eV under that side's state, so the barrier from there is that much higher.", "rev-vdW-DF2": 4.26, "RPBE": 4.31, "BEEF-vdW": 4.2, "r²SCAN+rVV10": 4.49}, {"member": "P", "note": "The shallow state isn't the lowest that was found. A structure with one of the film's atoms moved by over 1.5 Å lies 2.78 eV lower, in rev-vdW-DF2 on the structures' mesh, and such structures weren't sought for themselves. The deep state isn't the lowest that was found. A structure with one of the film's atoms moved by over 1.5 Å lies 3.78 eV lower, in rev-vdW-DF2 on the structures' mesh, and such structures weren't sought for themselves.", "rev-vdW-DF2": 4.49, "RPBE": 4.28, "BEEF-vdW": 4.28, "r²SCAN+rVV10": 4.81}, {"member": "S", "note": "The shallow state has a whole plane of the film shifted sideways by 0.3 Å, so its energy may depend on the slab's size. The shallow state isn't the lowest that was found. A structure with one of the film's atoms moved by over 1.5 Å lies 2.85 eV lower, in rev-vdW-DF2 on the structures' mesh, and such structures weren't sought for themselves. The deep state has one of the film's atoms 1.4 Å off its site, so its energy includes that rearrangement. The deep state isn't the lowest that was found. A structure with one of the film's atoms moved by over 1.5 Å lies 2.85 eV lower, in rev-vdW-DF2 on the structures' mesh, and such structures weren't sought for themselves. The top before the shallow state is mainly a motion of other atoms than the one that goes in, so its prefactors are rough.", "rev-vdW-DF2": 4.48, "RPBE": 4.34, "BEEF-vdW": 4.33, "r²SCAN+rVV10": 4.76}, {"member": "Cl", "note": "The deep state has a whole plane of the film shifted sideways by 0.4 Å, so its energy may depend on the slab's size. The deep state isn't the lowest that was found. A structure with one of the film's atoms moved by over 1.5 Å lies 2.94 eV lower, in rev-vdW-DF2 on the structures' mesh, and such structures weren't sought for themselves. The top before the deep state has a whole plane of the film shifted sideways by 0.4 Å, so its energy may depend on the slab's size. The top before the deep state is mainly a motion of other atoms than the one that goes in, so its prefactors are rough.", "rev-vdW-DF2": 6.86, "RPBE": 6.93, "BEEF-vdW": 6.95, "r²SCAN+rVV10": 7.4}], "agreement": {"margin": 0.05, "all methods": {"on_each_member's_sign": {"agree": 9, "disagree": 0}, "on_each_pair's_order": {"agree": 30, "disagree": 1, "too_close_to_tell": 5}}, "RPBE against rev-vdW-DF2": {"on_each_member's_sign": {"agree": 9, "disagree": 0}, "on_each_pair's_order": {"agree": 32, "disagree": 0, "too_close_to_tell": 4}, "mean_difference": 0.0244, "mean_absolute_difference_as_percent_of_the_mean_size": 3.7, "mean_absolute_difference_in_changes_between_members_as_percent_of_their_mean_size": 7.7}, "BEEF-vdW against rev-vdW-DF2": {"on_each_member's_sign": {"agree": 9, "disagree": 0}, "on_each_pair's_order": {"agree": 33, "disagree": 1, "too_close_to_tell": 2}, "mean_difference": 0.0289, "mean_absolute_difference_as_percent_of_the_mean_size": 4.6, "mean_absolute_difference_in_changes_between_members_as_percent_of_their_mean_size": 9.1}, "r²SCAN+rVV10 against rev-vdW-DF2": {"on_each_member's_sign": {"agree": 9, "disagree": 0}, "on_each_pair's_order": {"agree": 35, "disagree": 0, "too_close_to_tell": 1}, "mean_difference": 0.238, "mean_absolute_difference_as_percent_of_the_mean_size": 7.3, "mean_absolute_difference_in_changes_between_members_as_percent_of_their_mean_size": 6.5}}}, {"quantity": "the barrier from the face to the shallow state, in eV", "methods_and_checks": ["Plane-wave PAW DFT in VASP 6.6.1, with its usual datasets at 450 eV. rev-vdW-DF2 made the structures, from the proposals of the learned potential PET-MAD. RPBE, BEEF-vdW and r²SCAN+rVV10 are single points on those, with all lengths scaled to each one's own lattice. The face is an ideal one, in a small cell with no other defect, and energies are electronic unless they say otherwise. The shallow zone is the first 2 to 3 Å under the face, and the deep one the next as many. The values are for one atom going under, while any others stay on the face. Our check against measurements, mostly quoted ones, had only lone atoms in pure metals, with no halogen and only two on a lattice site. It added the interstitials' zero-point energies. For the deepest H's energy against the enthalpy of solution in the bulk, in 14 cases (H), rev-vdW-DF2 was off by a mean 0.11 eV (24% of their mean size), and by 21% in the changes between them, which met our mark. The first figure is 42% in RPBE, 52% in BEEF-vdW and 23% in r²SCAN+rVV10. For the face's state against the deepest, beside the enthalpy of segregation, in 15 cases (C, S, Si and H), rev-vdW-DF2 was off by a mean 0.29 eV (23% of their mean size), and by 56% in the changes between them, which missed our mark. The first figure is 25% in RPBE, 25% in BEEF-vdW and 30% in r²SCAN+rVV10. Those on a lattice site were off by 0.70 eV (50%) and 0.75 eV (79%), against measurements that we had marked beforehand as weak. For the barriers against measured ones, most of which are of diffusion in the bulk and were set beside the inner hop's, in 15 cases (C, H, N and O), rev-vdW-DF2 was off by a mean 0.24 eV (18% of their mean size), and by 34% in the changes between them, which missed our mark. The first figure is 17% in RPBE, 19% in BEEF-vdW and 19% in r²SCAN+rVV10."], "members": [{"member": "H", "note": "The top before the shallow state may be too high, as another route couldn't be settled in DFT. Its proposed saddle didn't converge.", "rev-vdW-DF2": 1.28, "RPBE": 1.32, "BEEF-vdW": 1.41, "r²SCAN+rVV10": 1.44}, {"member": "B", "note": "The top before the deep state is mainly a motion of other atoms than the one that goes in, so its prefactors are rough.", "rev-vdW-DF2": 0.94, "RPBE": 0.87, "BEEF-vdW": 0.88, "r²SCAN+rVV10": 1.06}, {"member": "C", "note": "The shallow state has one of the film's atoms 1.5 Å off its site, so its energy includes that rearrangement.", "rev-vdW-DF2": 1.63, "RPBE": 1.74, "BEEF-vdW": 1.77, "r²SCAN+rVV10": 1.77}, {"member": "O", "note": "The shallow state has one of the film's atoms 1.2 Å off its site, so its energy includes that rearrangement. The shallow state isn't the lowest that was found. A structure with one of the film's atoms moved by over 1.5 Å lies 1.08 eV lower, in rev-vdW-DF2 on the structures' mesh, and such structures weren't sought for themselves. The top before the shallow state is mainly a motion of other atoms than the one that goes in, so its prefactors are rough. The top before the deep state has a minimum on its inner side that lies 0.17 eV under that side's state, so the barrier from there is that much higher. The top before the deep state is mainly a motion of other atoms than the one that goes in, so its prefactors are rough.", "rev-vdW-DF2": 3.53, "RPBE": 3.6, "BEEF-vdW": 3.66, "r²SCAN+rVV10": 3.72}, {"member": "F", "note": "The shallow state has one of the film's atoms 1.5 Å off its site, so its energy includes that rearrangement. The shallow state isn't the lowest that was found. A structure with one of the film's atoms moved by over 1.5 Å lies 0.20 eV lower, in rev-vdW-DF2 on the structures' mesh, and such structures weren't sought for themselves. The deep state has one of the film's atoms 1.4 Å off its site, so its energy includes that rearrangement. The top before the shallow state has a whole plane of the film shifted sideways by 0.3 Å, so its energy may depend on the slab's size. The top before the shallow state has a minimum on its inner side that lies 0.20 eV under that side's state, so the barrier from there is that much higher.", "rev-vdW-DF2": 3.66, "RPBE": 3.68, "BEEF-vdW": 3.56, "r²SCAN+rVV10": 3.94}, {"member": "P", "note": "The shallow state isn't the lowest that was found. A structure with one of the film's atoms moved by over 1.5 Å lies 2.78 eV lower, in rev-vdW-DF2 on the structures' mesh, and such structures weren't sought for themselves. The deep state isn't the lowest that was found. A structure with one of the film's atoms moved by over 1.5 Å lies 3.78 eV lower, in rev-vdW-DF2 on the structures' mesh, and such structures weren't sought for themselves.", "rev-vdW-DF2": 3.44, "RPBE": 3.29, "BEEF-vdW": 3.27, "r²SCAN+rVV10": 3.65}, {"member": "S", "note": "The shallow state has a whole plane of the film shifted sideways by 0.3 Å, so its energy may depend on the slab's size. The shallow state isn't the lowest that was found. A structure with one of the film's atoms moved by over 1.5 Å lies 2.85 eV lower, in rev-vdW-DF2 on the structures' mesh, and such structures weren't sought for themselves. The deep state has one of the film's atoms 1.4 Å off its site, so its energy includes that rearrangement. The deep state isn't the lowest that was found. A structure with one of the film's atoms moved by over 1.5 Å lies 2.85 eV lower, in rev-vdW-DF2 on the structures' mesh, and such structures weren't sought for themselves. The top before the shallow state is mainly a motion of other atoms than the one that goes in, so its prefactors are rough.", "rev-vdW-DF2": 4.24, "RPBE": 4.27, "BEEF-vdW": 4.33, "r²SCAN+rVV10": 4.65}], "agreement": {"margin": 0.05, "all methods": {"on_each_member's_sign": {"agree": 7, "disagree": 0}, "on_each_pair's_order": {"agree": 20, "disagree": 1}}, "RPBE against rev-vdW-DF2": {"on_each_member's_sign": {"agree": 7, "disagree": 0}, "on_each_pair's_order": {"agree": 21, "disagree": 0}, "mean_difference": 0.00714, "mean_absolute_difference_as_percent_of_the_mean_size": 2.6, "mean_absolute_difference_in_changes_between_members_as_percent_of_their_mean_size": 6.5}, "BEEF-vdW against rev-vdW-DF2": {"on_each_member's_sign": {"agree": 7, "disagree": 0}, "on_each_pair's_order": {"agree": 20, "disagree": 1}, "mean_difference": 0.0229, "mean_absolute_difference_as_percent_of_the_mean_size": 4.4, "mean_absolute_difference_in_changes_between_members_as_percent_of_their_mean_size": 9.5}, "r²SCAN+rVV10 against rev-vdW-DF2": {"on_each_member's_sign": {"agree": 7, "disagree": 0}, "on_each_pair's_order": {"agree": 21, "disagree": 0}, "mean_difference": 0.216, "mean_absolute_difference_as_percent_of_the_mean_size": 8.1, "mean_absolute_difference_in_changes_between_members_as_percent_of_their_mean_size": 7.2}}}, {"quantity": "the barrier from the shallow state to the deep state, in eV", "methods_and_checks": ["Plane-wave PAW DFT in VASP 6.6.1, with its usual datasets at 450 eV. rev-vdW-DF2 made the structures, from the proposals of the learned potential PET-MAD. RPBE, BEEF-vdW and r²SCAN+rVV10 are single points on those, with all lengths scaled to each one's own lattice. The face is an ideal one, in a small cell with no other defect, and energies are electronic unless they say otherwise. The shallow zone is the first 2 to 3 Å under the face, and the deep one the next as many. The values are for one atom going under, while any others stay on the face. Our check against measurements, mostly quoted ones, had only lone atoms in pure metals, with no halogen and only two on a lattice site. It added the interstitials' zero-point energies. For the deepest H's energy against the enthalpy of solution in the bulk, in 14 cases (H), rev-vdW-DF2 was off by a mean 0.11 eV (24% of their mean size), and by 21% in the changes between them, which met our mark. The first figure is 42% in RPBE, 52% in BEEF-vdW and 23% in r²SCAN+rVV10. For the face's state against the deepest, beside the enthalpy of segregation, in 15 cases (C, S, Si and H), rev-vdW-DF2 was off by a mean 0.29 eV (23% of their mean size), and by 56% in the changes between them, which missed our mark. The first figure is 25% in RPBE, 25% in BEEF-vdW and 30% in r²SCAN+rVV10. Those on a lattice site were off by 0.70 eV (50%) and 0.75 eV (79%), against measurements that we had marked beforehand as weak. For the barriers against measured ones, most of which are of diffusion in the bulk and were set beside the inner hop's, in 15 cases (C, H, N and O), rev-vdW-DF2 was off by a mean 0.24 eV (18% of their mean size), and by 34% in the changes between them, which missed our mark. The first figure is 17% in RPBE, 19% in BEEF-vdW and 19% in r²SCAN+rVV10."], "members": [{"member": "H", "note": "The top before the shallow state may be too high, as another route couldn't be settled in DFT. Its proposed saddle didn't converge.", "rev-vdW-DF2": 0.4, "RPBE": 0.39, "BEEF-vdW": 0.4, "r²SCAN+rVV10": 0.37}, {"member": "N", "note": "The top before the deep state has a whole plane of the film shifted sideways by 0.3 Å, so its energy may depend on the slab's size.", "rev-vdW-DF2": 1.17, "RPBE": 1.21, "BEEF-vdW": 1.3, "r²SCAN+rVV10": 1.28}], "agreement": {"margin": 0.05, "all methods": {"on_each_member's_sign": {"agree": 2, "disagree": 0}, "on_each_pair's_order": {"agree": 1, "disagree": 0}}, "RPBE against rev-vdW-DF2": {"on_each_member's_sign": {"agree": 2, "disagree": 0}, "on_each_pair's_order": {"agree": 1, "disagree": 0}, "mean_difference": 0.015, "mean_absolute_difference_as_percent_of_the_mean_size": 3.2, "mean_absolute_difference_in_changes_between_members_as_percent_of_their_mean_size": 6.5}, "BEEF-vdW against rev-vdW-DF2": {"on_each_member's_sign": {"agree": 2, "disagree": 0}, "on_each_pair's_order": {"agree": 1, "disagree": 0}, "mean_difference": 0.065, "mean_absolute_difference_as_percent_of_the_mean_size": 8.3, "mean_absolute_difference_in_changes_between_members_as_percent_of_their_mean_size": 16.9}, "r²SCAN+rVV10 against rev-vdW-DF2": {"on_each_member's_sign": {"agree": 2, "disagree": 0}, "on_each_pair's_order": {"agree": 1, "disagree": 0}, "mean_difference": 0.04, "mean_absolute_difference_as_percent_of_the_mean_size": 8.9, "mean_absolute_difference_in_changes_between_members_as_percent_of_their_mean_size": 18.2}}}]}